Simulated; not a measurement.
{"formula": "Pb7SnTe8", "space_group": "Fm-3m", "property": "core-level shift in X-ray photoemission", "of": {"line": "Sn 3d", "reference": "white tin, in space group 141"}, "method": {"name": "r²SCAN without spin–orbit coupling, with a core electron taken out of one atom in a supercell of 64 atoms, and the valence electrons relaxed (ΔSCF). Our own script subtracts the reference crystal's result", "program": "VASP 6.6.1, with our DFT code and pydefect 0.10.1 for a charged supercell's images", "known_error": "In our tests on 31 lines of mostly covalent crystals with a gap and no oxygen or halogen, it missed the measured shifts by 0.3 eV on average, usually too high, and by about 0.9 in diamond, AlN and ZnS, while in ionic oxides most shifts were about 1 eV too high."}, "notes": ["The hole leaves the supercell charged. The screening part includes a correction of +0.06 eV for its periodic images, with the electrons' permittivity of 25.5 that our DFT code gives in r²SCAN.", "Counted from the valence band's top, as the known error's measurements of such crystals are too, a shift tells as much of that top as of the atom's charge. Counted from the Fermi level, as most spectra are, the line would lie higher by up to that top's real distance from the conduction band. The top is r²SCAN's, whose error differs between kinds of state, so a small shift between two crystals with unlike tops may be the functional's.", "If the valence band's top is mainly of the p states of Te, spin–orbit coupling would raise it, and the shift with it, by tenths of an eV.", "A positive shift is a higher binding energy than the reference's. The initial-state part is from the level's depth in the ground state, and the screening part is positive where the hole is screened less well than in the reference. Satellites, vibrations and surfaces are left out.", "The level's depth is from the crystal's own cell, and the screening part from two runs of the supercell with the same settings, with the hole and without. There the hole's atom is a species of its own, and the others may have softer PAW files.", "The reference was calculated at its measured structure.", "The remaining notes are on the crystal's structure and ground state.", "Without spin–orbit coupling, the gap in r²SCAN+rVV10 of a compound of Pb, Bi or Po can be far wider than the real one, as it is in PbTe and Bi₂Te₃.", "With spin–orbit coupling a gap in r²SCAN+rVV10 is usually too narrow, so it needn't be nearer the real one than the gap without."], "structure": {"cell": {"a": 12.943}, "sites": [["Pb", "4a", 0, 0, 0], ["Pb", "24d", 0, 0.25, 0.25], ["Sn", "4b", 0.5, 0.5, 0.5], ["Te", "8c", 0.25, 0.25, 0.25], ["Te", "24e", 0.2527, 0, 0]], "relaxed_in": "r²SCAN+rVV10", "starting_structure": "an ordered model of a disordered alloy, made by putting other elements into a structure from the Materials Project or the Crystallography Open Database and relaxing it with the learned potential PET-OMat"}, "values": {"binding_energy_from_the_valence_band_top_eV": 485.7, "binding_energy_shift_eV": 0.8, "initial_state_part_eV": 0.23, "screening_part_eV": 0.57, "counted_from": "the valence band's top", "reference_counted_from": "the Fermi level"}, "ground_state": {"method": "r²SCAN+rVV10", "program": "our DFT code", "energy_above_hull_meV_per_atom": 2, "magnetic_order": "none"}, "run_times": {"this_property": ["Our DFT code, r²SCAN DFPT permittivity and Born charges with their ground state (16 atoms, 4×4×4 k-mesh, 7×7×7 k-mesh for the density and further k-points of its own for the field's response): 85 s on 16 vCPUs (AMD EPYC).", "pydefect, image-charge correction: 2 s on 4 vCPUs (Intel Xeon).", "Its runs, timed or not, include those on its reference."]}}